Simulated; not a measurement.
{"formula": "AuInSb2", "space_group": "P2/m", "property": "Mössbauer parameters", "of": {"nucleus": "121Sb"}, "method": {"name": "r²SCAN+rVV10", "program": "dft", "known_error": "In our tests its isomer shifts missed 16 measured ones by 0.5 mm/s on average, and its quadrupole couplings missed 83 measured ones of various elements, three of them Sb's, by 10% in the median."}, "notes": ["The parameters are for atoms at rest. Velocities are for the γ ray of 37.13 keV. The coupling is eQVzz, for the ground level's tabulated quadrupole moment Q of −543 mb (Stone, IAEA, INDC(NDS)-0833, 2021).", "The isomer shift is against InSb, from the density at the nucleus by a straight line that is fitted to the measured shifts of 16 sites. In our tests that line put InSb itself at +0.47 mm/s, and not at zero. How well it ranks similar crystals hasn't been tested.", "Spin–orbit coupling is left out, which can move the gradients at and beside Au, In and Sb. In our tests it moved some heavy elements' by next to nothing, and Bi's in Bi₂Se₃ by over half.", "Where the asymmetry is near 1, the signs and Vzz's axis say little."], "structure": {"cell": {"a": 4.944, "b": 4.186, "c": 5.26, "beta": 107.33}, "sites": [["Au", "1a", 0, 0, 0], ["In", "1g", 0.5, 0, 0.5], ["Sb", "2n", 0.2321, 0.5, 0.7955]], "relaxed_in": "r²SCAN+rVV10", "starting_structure": "a calculated one from the Alexandria database"}, "values": {"sites": {"Sb": {"isomer_shift_mm_per_s": -1.62, "quadrupole_coupling_mm_per_s": -3.12, "Vzz_1e21_V_per_m2": 7.12, "asymmetry": 0.89, "Vzz_axis": "at 71° to its shortest bond (to Au)"}}}, "ground_state": {"method": "r²SCAN+rVV10", "program": "dft", "energy_above_hull_meV_per_atom": 86, "magnetic_order": "none"}, "notes_on_the_results": {"notes": ["By Löwdin's projections, Sb's valence shell holds 1.71 s and 3.34 p electrons, of which the p orbital along the axis of Vzz holds 1.03 electrons, and the two across it 1.16 each on average. These counts move charge from anions to cations, so they compare only between sites with like neighbours, and to about 0.03 electron. In our tests an imbalance of under 0.2 electron followed the gradient poorly. In a few test crystals an s electron was worth about −19 mm/s of shift, and a p electron +1."]}, "run_times": {"this_property": ["r²SCAN+rVV10 single point with electric field gradients, 2 runs (4 atoms): 22 s (3,640 k-points) and 37 s (9,576 k-points) on 16 vCPUs (AMD EPYC).", "r²SCAN+rVV10 single point (4 atoms, 2,016 k-points): 14 s on 16 vCPUs (AMD EPYC).", "Together these used 19 vCPU-minutes."]}}